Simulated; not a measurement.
{"formula": "Mn2TiTe4", "space_group": "C2/m", "property": "magnetic ground state among collinear orders", "method": {"name": "r²SCAN", "program": "dft", "known_error": "On metals of V to Ni other than oxides and halides in our tests, it told rightly whether a magnet has a net moment or is an antiferromagnet in 82 of 96, made strong magnets' net moments 14% too large on average, and gave moments to 13 of 22 that have no magnetic order. Its competing phases and elements may have used any of our builds. Put on one zero, their energies agreed within 0.13 meV per atom in nine of ten, but about one magnetic run in fifty ended in another state."}, "notes": ["The moments are spins alone, and a site's is that within a sphere whose radius is about 0.4 of its atom's shortest bond.", "A label such as Te1 counts that element's sites, in the structure's order.", "The values with spin–orbit coupling rest on a further run, with no atom moved and the spins started along c. All the others leave it out.", "The polarisation is averaged over about 0.1 eV.", "Moments that are too large can reverse the polarisation's sign, as they do in iron.", "In our tests r²SCAN made most magnetic metals' net moments too large, a few by over half. A weak moment can be several times too large, and even a large one may not be real."], "caution": "Some of these results are doubtful; see the notes after them.", "values": {"magnetic_order": "ferromagnetic", "kind_of_order_is_decided_in_this_method": true, "net_moment_μB_per_formula_unit": 10.0, "magnetisation_T": 0.64, "site_moments_μB": {"Mn": 4.29, "Ti": 1.0, "Te1": -0.07, "Te2": -0.04}, "spin_polarisation_at_fermi_level_percent": 98, "with_spin_orbit": {"sizes_of_spin_moments_μB": {"Mn": 4.29, "Ti": 1.01}, "net_spin_moment_μB_per_formula_unit": 10.02}, "without_it_on_the_same_k_points": {"sizes_of_spin_moments_μB": {"Mn": 4.29, "Ti": 1.01}, "net_spin_moment_μB_per_formula_unit": 10.0}, "list_of_orders": [{"order": "parallel spins", "energy_meV_per_magnetic_atom": 0}, {"order": "spins opposed in all of the Mn–Ti pairs at 3.35 Å, all of the Mn–Mn pairs at 3.77 Å and all at 4.46 Å (0.4 μB on Ti)", "energy_meV_per_magnetic_atom": 14.9}, {"order": "spins opposed in all of the Mn–Ti pairs at 3.35 Å, all of the Mn–Mn pairs at 3.77 Å and none at 4.46 Å (0.2 μB on Ti)", "energy_meV_per_magnetic_atom": 18.0}]}, "structure": {"cell": {"a": 14.407, "b": 4.012, "c": 7.149, "beta": 118.03}, "sites": [["Mn", "4i", 0.2626, 0, 0.2896], ["Ti", "2a", 0, 0, 0], ["Te", "4i", 0.1123, 0, 0.4414], ["Te", "4i", 0.3671, 0, 0.0268]], "relaxed_in": "r²SCAN", "starting_structure": "a calculated one from the Alexandria database"}, "ground_state": {"method": "r²SCAN", "program": "dft", "energy_above_hull_meV_per_atom": 68}, "notes_on_the_results": {"notes": ["By their coarse meshes of k-points, the list's energies can be several meV off.", "This is the lowest state found from 20 collinear starts. The list's distances and energies, per Mn or Ti atom, are from rougher runs with fewer k-points, on the structure relaxed from parallel spins. With the two compared states relaxed and with the full k-points, the best other state lies 6.6 meV per Mn or Ti atom higher. The list leaves out further states, from +18.0 up.", "The minority spin has a gap of 0.13 eV, with the Fermi level within 0.05 eV of its upper edge."]}}